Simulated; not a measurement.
{"formula": "CaCO3", "space_group": "R-3c", "property": "the electronic and static permittivities, Born charges and optical vibrations at Γ", "method": {"name": "the dielectric response, starting from the crystal as relaxed in HSE06+D3", "program": "our DFT code", "run_in": "HSE06+D3", "as_run": ["Our DFT code calculated the response to a field and the vibrations at Γ by perturbation theory in HSE06+D3, for the relaxed crystal."], "by_quantity": ["birefringence: HSE06+D3, of the electrons alone, at long wavelengths; in size", "refractive index: HSE06+D3, of the electrons alone, at long wavelengths"], "in_general": "Perturbation theory gives the electronic permittivity and, except in most magnets, the Born charges. Where it can't take the ground state's functional, another stands in. Harmonic vibrations give the ions' part. Against measurements, r²SCAN's electronic permittivity was typically 5% off (HSE06's 2%), at worst 31% high or 66% low, and the top frequency 3%. Across 120 crystals, r²SCAN's static permittivity was typically 4% off below 20, and 21% above. Our DFT code gives the electrons' response and force constants. A repeat uses VASP. Our own scripts take slopes where runs give only forces or Berry phases, impose symmetry and sum rules, find the modes, and apply Gonze and Lee's formulas."}, "notes": ["Our DFT code calculated the response to a field and the vibrations at Γ by perturbation theory in HSE06+D3, for the relaxed crystal."], "values": {"electronic_permittivity": 2.55, "static_permittivity": 8.0, "refractive_index": 1.596, "birefringence": 0.163, "lowest_optical_vibration_at_Γ_in_cm⁻¹": 104, "highest_vibration_at_Γ_without_the_longitudinal_shift_in_cm⁻¹": 1497, "highest_vibration_at_Γ_with_the_longitudinal_shift_in_cm⁻¹": 1616}, "structure": {"cell": {"a": 4.981, "c": 16.863}, "sites": [["Ca", "6b", 0, 0, 0], ["C", "6a", 0, 0, 0.25], ["O", "18e", 0.2567, 0, 0.25]], "relaxed_in": "HSE06+D3", "starting_structure": "a measured one from the Crystallography Open Database"}, "notes_on_the_results": {"notes": ["Electronic permittivity ε∞, with the ions held: 2.72 in the plane of a and b and 2.21 along c, with a mean of 2.55. Well below the gap and above the vibrations, the mean gives a refractive index of 1.596, and the birefringence is 0.163, with the lower index for a field along c.", "Born charges in e, as means over directions: Ca +2.44, C +2.30 (principal values +0.38, +3.25 and +3.25), O −1.58 (principal values −2.59, −1.33 and −0.82).", "Static permittivity, with the ions free and the cell held: 8.28 in the plane of a and b and 7.38 along c, with a mean of 7.98. Of the 5.44 that the ions add to the mean, 1.47 comes from the vibration at 110 cm⁻¹ (kinetic energy 72% O and 27% Ca), 1.26 from that at 302 cm⁻¹ (51% O and 43% Ca) and 1.18 from that at 104 cm⁻¹ (78% O and 20% Ca). The polar vibrations' mean frequency, weighted by what each adds and taken over inverse squares, is 145 cm⁻¹.", "Optical vibrations at Γ, without the longitudinal shift, run from 104 to 1497 cm⁻¹, and number 27. The lowest one's kinetic energy is 78% O and 20% Ca, and the highest one's 74% C and 26% O. With the field that a long polar wave brings, the highest frequency in any direction is 1616 cm⁻¹."]}, "run_times": {"this_calculation": ["Our DFT code, HSE06+D3 DFPT Γ-point phonons with their ground state (10 atoms, 108 k-points): 10 min on 16 vCPUs (Intel Xeon).", "Our DFT code, HSE06 single point (10 atoms, 25 k-points): 5 s on 16 vCPUs (AMD EPYC).", "Our DFT code, HSE06 DFPT permittivity and Born charges with their ground state (10 atoms, 25 k-points, 72-point k-mesh for the field's response in a reduced basis, 3×3×3 k-mesh for the exact exchange in that response): 9.3 min on 16 vCPUs (AMD EPYC).", "Together these used 5.2 vCPU-hours."]}}